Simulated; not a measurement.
{"subject": "Diffusion of one Si adatom on bare GaAs(110)", "series": ["Adatoms on bare GaAs(110), in which the adatom changes", "Si adatoms on bare faces of compounds and semiconductors, in which the substrate changes"], "substrate": "The cell has Ga₃₀As₃₀ and one adatom, in 11.98 × 11.30 Å at 90°, and is 24.0 Å high. The slab was cut from the bulk crystal, with 5 atomic layers and a bare, relaxed back. The lowest 2 are held. Its lattice constants are r²SCAN+rVV10's. The clean slab was relaxed in each semilocal method, also from one random shake, which found nothing lower by over 0.02 eV.", "method": {"r²SCAN+rVV10": "Plane-wave PAW in the DFT code, with a cutoff of 450 eV (the middle of a smooth one), 2 × 2 k-points shifted off Γ, Gaussian smearing of 0.01 eV extrapolated to zero, and a dipole correction. Spin is collinear, with a free moment. Each site and saddle is converged to 0.03 eV/Å on DFT's own forces, and each saddle's DFT curvature along its path is negative or nearly zero, unless a doubt says otherwise. Forces had an SCF tolerance of 1e-6 eV an atom, which is looser than the default. Each energy had the default, and the program's search for lower electronic states.", "rev-vdW-DF2": "Converged in the same way in the same cell, with a cutoff of 420 eV. r²SCAN+rVV10's points didn't give its barriers, so it had a search of its own, from those paths.", "PBEsol": "Converged in the same way in the same cell, with a cutoff of 420 eV. r²SCAN+rVV10's points didn't give its barriers, so it had a search of its own, from those paths.", "HSE06+D3(BJ)": "Single points on r²SCAN+rVV10's structures, at 420 eV, with the search for lower electronic states. D3 has its published weights, under which its coefficients can jump along a path, so the barriers are HSE06's without it. Only each route's highest saddle was repeated.", "search": "The learned potential PET-MAD-S v1.6.0, corrected to this case's 52 r²SCAN+rVV10 points, proposed the structures. From 16 unlike places it found 5 sites and traced 9 paths between sites. Exchange with the surface's atoms isn't covered. Every energy here is DFT's, but which sites a saddle joins, and the stability of each point in other directions, rest on that corrected potential. One more round let routes stop at minima beneath the surface that lie above the lowest site, and gave no clearly lower route on the corrected potential.", "left_out": "The energies have no zero-point or thermal part, and no spin–orbit coupling. The cell is neutral, and the surface has no defects but those named."}, "known_errors": ["Against 87 measured barriers on flat faces, mostly of metals, r²SCAN+rVV10's median error is 26% (0.08 eV), more often too high than too low, which misses our mark of 20%. Between cases that share an adatom or a substrate and differ by over 0.1 eV, it has the right order in 169 of 186 pairs, with a mean error of 47% of the mean difference. The measurements have errors too, and those of different laboratories sometimes differ severalfold. Only 9 of them aren't on metals (Ge(001), Si(001), TiO2(110), graphene), and there the median error is 31% (0.09 eV), or 26% in PBEsol.", "Against 26 measured adsorption energies of metal atoms, nearly all on metals, r²SCAN+rVV10's median error is 26% (0.53 eV; always guessing the measured median gives 15%), and it binds too strongly in 21. That misses our mark of 10%.", "A harder search from other starts, begun on another potential, was made for 19 random cases of this sort (4 slower ones, on the less symmetric faces above all, had not ended, and may do worse). It changed 1 of 18 barriers by over 0.03 eV (+0.12 eV), and 3 more had a value in only one of the searches. Rearranged structures are only met by chance, and it met one over 0.1 eV below the usual search's lowest in 4 of those cases. In one its lowest site was 0.1 eV (3%) lower.", "Thicker or wider slabs of this sort weren't tried with an adatom."], "meanings": "An adsorption energy is from the clean slab and the free atom, and is negative where the atom binds. A barrier for hopping is the highest saddle on the lowest route that was found from the adatom's lowest site to a copy of it, less that site's energy. A structure counts as rearranged, and not as a site, if an atom of the slab has left its place, or if the adatom lies over 2 Å below where it would touch the slab from above (by covalent radii).", "doubts": ["Some of these results are doubtful; see the notes after them."], "energies_eV": {"barrier for hopping, in the easiest direction": {"r²SCAN+rVV10": 0.54, "rev-vdW-DF2": 0.478, "PBEsol": 0.568, "HSE06": 0.512}, "barrier for hopping, in any other direction": {"r²SCAN+rVV10": 1.046, "rev-vdW-DF2": 0.906, "PBEsol": 0.933, "HSE06": 1.012}, "adsorption energy": {"r²SCAN+rVV10": -2.84, "rev-vdW-DF2": -2.883, "PBEsol": -3.194, "HSE06+D3(BJ)": -2.928}}, "agreement_between_methods": ["The barrier for hopping spans 0.090 eV among these 4 methods, or 17% of their mean size.", "The adsorption energy spans 0.354 eV among these 4 methods, or 12% of their mean size.", "They agree on the sign of each energy that more than one of them gives."], "rates_per_second": {"about": "At 25, 100, 250 and 400 °C, for crossing one copy of that saddle from the site that its barrier counts from, by transition-state theory with no tunnelling or recrossing. Every method takes r²SCAN+rVV10's prefactors, which treat the adatom alone, on a held slab, as a quantum harmonic oscillator. The prefactors haven't been checked against measurements, and an error of 0.1 eV in a barrier changes a rate 49-fold at 25 °C and 5.6-fold at 400 °C.", "hopping, in the easiest direction": {"prefactor": "4.4e12, 4.3e12, 4.3e12, 4.3e12 (from vibrations of 3.2, 7.0 and 7.3 THz at the site, and 6.2 and 6.3 THz across the saddle)", "r²SCAN+rVV10": "3.3e3, 2.2e5, 2.7e7, 3.9e8", "rev-vdW-DF2": "3.6e4, 1.5e6, 1.1e8, 1.1e9", "PBEsol": "1.1e3, 9.2e4, 1.4e7, 2.4e8", "HSE06": "9.7e3, 5.3e5, 5.0e7, 6.2e8", "fastest_over_slowest": "33, 16, 7.4, 4.7"}, "hopping, in any other direction": {"prefactor": "5.2e12, 5.1e12, 5.1e12, 5.0e12 (from vibrations of 3.2, 7.0 and 7.3 THz at the site, and 5.2 and 6.3 THz across the saddle)", "r²SCAN+rVV10": "1.1e-5, 3.8e-2, 4.2e2, 7.4e4", "rev-vdW-DF2": "2.5e-3, 3.0e0, 9.5e3, 8.3e5", "PBEsol": "8.9e-4, 1.3e0, 5.2e3, 5.2e5", "HSE06": "4.1e-5, 1.1e-1, 9.0e2, 1.3e5", "fastest_over_slowest": "2.3e2, 78, 22, 11"}}, "routes_in_r²SCAN+rVV10": {"barrier for hopping, in the easiest direction": "The route runs along the [1-10] chains. On the corrected potential the route has 3 moves, of 1.1, 2.3 and 1.1 Å, and advances by (-4.0, 0.0) Å.", "barrier for hopping, in any other direction": "The route runs across the [1-10] chains. On the corrected potential the route has 5 moves, of 1.1, 1.7, 1.2, 2.1 and 2.7 Å, and advances by (0.0, -5.6) Å."}, "sites_and_saddles_in_r²SCAN+rVV10": {"lowest site": {"nearest_neighbours_A": "1 As at 2.47, 2 Ga at 2.48", "height_over_the_clean_slab's_outermost_atom_A": 0.78, "most_displaced_atom_of_the_slab": "Ga, by 0.35 Å", "adatom's_Bader_charge_e": 0.17, "adatom's_Hirshfeld_moment_muB": 0.0, "highest_filled_and_lowest_empty_level_at_the_sampled_k_points_from_the_vacuum_eV": {"r²SCAN+rVV10": [-5.3, -4.19], "HSE06+D3(BJ)": [-5.44, -3.92]}, "atoms_around_the_adatom_A": "Si 0.00 0.00 0.00; As 0.00 2.28 -0.95; Ga -2.03 0.79 -1.18; Ga 2.03 0.79 -1.18; As 0.00 -3.39 -0.82; As -2.00 -0.81 -3.04; As 2.00 -0.81 -3.04; Ga 0.00 -2.23 -3.01"}, "saddle of the hop in the easiest direction": {"energy_over_the_lowest_site_eV": 0.54, "nearest_neighbours_A": "1 As at 2.51, 1 Ga at 2.57", "height_over_the_clean_slab's_outermost_atom_A": 1.24, "most_displaced_atom_of_the_slab": "Ga, by 0.73 Å", "adatom's_Bader_charge_e": 0.21, "adatom's_Hirshfeld_moment_muB": -0.04, "highest_filled_and_lowest_empty_level_at_the_sampled_k_points_from_the_vacuum_eV": {"r²SCAN+rVV10": [-5.2, -4.17], "HSE06+D3(BJ)": [-5.34, -4.0]}, "adatom's_rough_share_of_the_motion_along_the_path": 0.96, "atoms_around_the_adatom_A": "Si 0.00 0.00 0.00; As -0.79 -1.90 -1.44; Ga 0.90 1.88 -1.50; Ga -0.89 -0.70 -3.62; As 1.08 0.67 -3.60; As -0.95 3.54 -1.19; As 3.11 -1.92 -1.24; Ga 1.23 -3.19 -1.94"}, "saddle of the hop in another direction": {"energy_over_the_lowest_site_eV": 1.046, "nearest_neighbours_A": "1 As at 2.53, 1 As at 2.54, 1 Ga at 2.69", "height_over_the_clean_slab's_outermost_atom_A": 1.25, "most_displaced_atom_of_the_slab": "Ga, by 0.45 Å", "adatom's_Bader_charge_e": 0.27, "adatom's_Hirshfeld_moment_muB": 0.0, "highest_filled_and_lowest_empty_level_at_the_sampled_k_points_from_the_vacuum_eV": {"r²SCAN+rVV10": [-4.67, -3.96], "HSE06+D3(BJ)": [-4.71, -3.77]}, "adatom's_rough_share_of_the_motion_along_the_path": 0.6, "atoms_around_the_adatom_A": "Si 0.00 0.00 0.00; As 1.97 -0.68 -1.43; As -2.01 -0.66 -1.41; Ga -0.03 -2.04 -1.76; Ga -0.01 3.36 -1.65; As -0.02 1.88 -3.56; Ga 1.99 0.52 -3.56; Ga -2.03 0.52 -3.55"}, "other site 1": {"energy_over_the_lowest_site_eV": 0.174, "nearest_neighbours_A": "1 Ga at 2.29, 1 As at 2.52, 1 As at 2.54", "height_over_the_clean_slab's_outermost_atom_A": 0.08, "most_displaced_atom_of_the_slab": "Ga, by 1.10 Å, with its neighbours 1 Si at 2.29, 1 As at 2.33 Å", "adatom's_Bader_charge_e": 0.43, "adatom's_Hirshfeld_moment_muB": 0.0, "highest_filled_and_lowest_empty_level_at_the_sampled_k_points_from_the_vacuum_eV": {"r²SCAN+rVV10": [-5.25, -3.82]}, "atoms_around_the_adatom_A": "Si 0.00 0.00 0.00; Ga -1.87 1.32 0.06; As -1.03 -0.53 -2.24; As 0.77 2.42 -0.15; Ga 2.80 1.32 -0.78; Ga 0.88 -2.07 -2.31; As 0.88 -3.25 -0.11; As 2.85 -0.57 -2.30"}}, "in_the_other_searches": {"rev-vdW-DF2": {"lowest site": {"nearest_neighbours_A": "2 Ga at 2.57, 1 As at 2.69", "size_of_the_adatom's_moment_muB": 0.0}, "saddle of the easiest hop": {"nearest_neighbours_A": "1 Ga at 2.52, 1 As at 2.55", "size_of_the_adatom's_moment_muB": 0.0}}, "PBEsol": {"lowest site": {"nearest_neighbours_A": "2 Ga at 2.53, 1 As at 2.77, 1 As at 2.88", "size_of_the_adatom's_moment_muB": 0.0}, "saddle of the easiest hop": {"nearest_neighbours_A": "1 Ga at 2.30, 1 As at 2.42", "size_of_the_adatom's_moment_muB": 0.0}}}, "clean_surface": {"band_edges_on_a_Γ_centred_2x2_mesh_from_the_vacuum_eV": {"r²SCAN+rVV10": [-5.17, -4.16], "HSE06+D3(BJ)": [-5.33, -4.0]}, "the_same_at_the_k_points_of_the_adatom's_runs,_which_can_miss_the_edges": {"r²SCAN+rVV10": [-5.54, -3.85], "HSE06+D3(BJ)": [-5.7, -3.67]}}, "free_atom": {"moment_muB": {"r²SCAN+rVV10": 2.0, "rev-vdW-DF2": 2.0, "PBEsol": 2.0, "HSE06+D3(BJ)": 2.0}}, "notes_on_the_results": {"doubts": ["The search met a structure in which the atom has gone beneath the surface, or displaced or reacted with its atoms, and which is 0.86 eV lower in rev-vdW-DF2. So any barriers are those of a metastable adatom, and the barrier to that structure, which wasn't calculated, may be lower."]}, "run_times": ["r²SCAN+rVV10 relaxation of a clean slab (60 atoms): 88 s on 16 vCPUs (AMD EPYC).", "search for sites and paths on the learned potential PET-MAD-S v1.6.0 (61 atoms): 391 s on 8 vCPUs (AMD EPYC).", "r²SCAN+rVV10 single points that steer the search in the DFT code, 15 runs (61 atoms): 16 to 32 s each on one H100.", "search for sites and paths on the learned potential PET-MAD-S v1.6.0, corrected to the DFT points so far, 13 runs (61 atoms): 127 to 656 s each on 8 vCPUs (AMD EPYC, Intel Xeon).", "r²SCAN+rVV10 points that settle a minimum, and its search for lower states, in the DFT code, 5 runs (61 atoms): 33 to 60 s each on one H100.", "r²SCAN+rVV10 points that settle a saddle, and its search for lower states, in the DFT code, 2 runs (61 atoms): 36 to 97 s each on one H100.", "r²SCAN+rVV10 single point of a clean slab, with the search for lower states, in the DFT code (60 atoms): 107 s on 16 vCPUs (AMD EPYC).", "r²SCAN+rVV10 states of a free atom in the DFT code (1 atoms): 172 s on 8 vCPUs (AMD EPYC).", "r²SCAN+rVV10 single point of a clean slab, for its band edges, in the DFT code (60 atoms): 7 s on one H200.", "r²SCAN+rVV10 single points for the adatom's vibrations in the DFT code, 3 runs (61 atoms): 23 to 32 s each on one H100.", "rev-vdW-DF2 relaxation of a clean slab, 2 runs (60 atoms): 38 to 86 s each on 16 vCPUs (AMD EPYC, Intel Xeon).", "rev-vdW-DF2 single point of a clean slab, with the search for lower states, in the DFT code (60 atoms): 60 s on 16 vCPUs (AMD EPYC).", "rev-vdW-DF2 states of a free atom in the DFT code (1 atoms): 184 s on 8 vCPUs (AMD EPYC).", "rev-vdW-DF2 points that settle a minimum, and its search for lower states, in the DFT code, 4 runs (61 atoms): 30 to 55 s each on one H100.", "rev-vdW-DF2 points that settle a saddle, and its search for lower states, in the DFT code, 3 runs (61 atoms): 42 to 68 s each on one H100.", "rev-vdW-DF2 single points that steer the search in the DFT code, 10 runs (61 atoms): 12 to 23 s each on one H100.", "PBEsol relaxation of a clean slab, 2 runs (60 atoms): 19 to 67 s each on 16 vCPUs (AMD EPYC, Intel Xeon).", "PBEsol single point of a clean slab, with the search for lower states, in the DFT code (60 atoms): 86 s on 16 vCPUs (Intel Xeon).", "PBEsol states of a free atom in the DFT code (1 atoms): 39 s on 8 vCPUs (AMD EPYC).", "PBEsol points that settle a minimum, and its search for lower states, in the DFT code, 2 runs (61 atoms): 27 to 53 s each on one H100.", "PBEsol points that settle a saddle, and its search for lower states, in the DFT code, 4 runs (61 atoms): 31 to 48 s each on one H100.", "PBEsol single points that steer the search in the DFT code, 8 runs (61 atoms): 12 to 21 s each on one H100.", "HSE06+D3(BJ) single point of a clean slab, with the search for lower states, in the DFT code (60 atoms): 33 s on one H200.", "HSE06+D3(BJ) states of a free atom in the DFT code (1 atoms): 82 s on 8 vCPUs (AMD EPYC).", "HSE06+D3(BJ) single point of a clean slab, for its band edges, in the DFT code (60 atoms): 12 s on one H200.", "HSE06+D3(BJ) single points, with the search for lower states, in the DFT code (61 atoms): 81 s on one H100."]}